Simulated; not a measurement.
{"formula": "Cd2P3I", "space_group": "C2/c", "property": "Seebeck coefficient against doping and temperature", "of": {"carriers": "electrons"}, "method": {"name": "Boltzmann equation at a constant relaxation time, on r²SCAN's bands with spin–orbit coupling", "program": "The DFT code and BoltzTraP2 26.3.1", "known_error": "In our only tests with gaps over 1 eV in r²SCAN, on three oxides and TiCoSb, whose gaps reach 2.2 eV, it fell short of all 14 measured coefficients, typically by a third."}, "notes": ["BoltzTraP2 interpolated the bands from 470 k-points that symmetry leaves distinct, and misses further points near the edges by about 2 meV.", "Each mass is that of one parabolic band with as many electrons and the same conductivity or Seebeck coefficient.", "The values without an axis are for grains of all orientations side by side. In so low a symmetry the axes are the conductivity's principal ones, which are found anew at each doping and temperature.", "While one sign of carrier conducts, the coefficient depends on how the relaxation time changes with energy, and not on its length. The second set of values has scattering in proportion to the density of states, which in doped crystals missed measurements by more, nearly always falling short, and sometimes had the wrong sign.", "Doping only moves the Fermi level in the static crystal's bands, which is crude at 10²¹ per cm³. Phonon drag and polarons are left out, and whether the crystal can be so doped or so heated isn't calculated.", "The remaining notes are on the crystal's structure and ground state.", "A measured crystal that otherwise matches it is reported with a distortion to a lower symmetry, which the calculated one lacks.", "The gap in r²SCAN is typically 20 to 30% too narrow, by our tests."], "values": {"net_doping_per_cm3": [1e+18, 1e+19, 1e+20, 1e+21], "seebeck_coefficient_microvolt_per_K": {"300 K": [-398, -208, -70, -40], "600 K": [-497, -302, -136, -74], "900 K": [-571, -375, -200, -104]}, "seebeck_coefficient_with_scattering_by_density_of_states_microvolt_per_K": {"300 K": [-345, -160, -35, 39], "600 K": [-433, -239, -71, 39], "900 K": [-489, -292, -110, 21]}, "seebeck_coefficient_by_axis_microvolt_per_K": {"best conducting": {"300 K": [-399, -209, -73, -29], "600 K": [-499, -304, -138, -60], "900 K": [-570, -374, -196, -89]}, "second": {"300 K": [-396, -211, -73, -42], "600 K": [-502, -307, -142, -72], "900 K": [-578, -382, -206, -100]}, "third": {"300 K": [-400, -206, -63, -61], "600 K": [-488, -293, -124, -102], "900 K": [-565, -370, -197, -133]}}, "conductivity_over_relaxation_time_1e18_per_ohm_m_s": {"300 K": [0.091, 0.9, 7.9, 43], "600 K": [0.082, 0.81, 7.3, 40], "900 K": [0.07, 0.69, 6.3, 38]}, "conductivity_over_relaxation_time_by_axis_1e18_per_ohm_m_s": {"best conducting": {"300 K": [0.12, 1.2, 11, 56], "600 K": [0.11, 1.1, 9.8, 52], "900 K": [0.093, 0.92, 8.3, 47]}, "second": {"300 K": [0.077, 0.76, 6.9, 44], "600 K": [0.071, 0.71, 6.5, 40], "900 K": [0.062, 0.62, 5.7, 36]}, "third": {"300 K": [0.077, 0.76, 6.3, 29], "600 K": [0.067, 0.66, 5.6, 30], "900 K": [0.055, 0.54, 4.7, 30]}}, "undoped_seebeck_coefficient_microvolt_per_K": {"900 K": -433}, "undoped_seebeck_coefficient_with_scattering_by_density_of_states_microvolt_per_K": {"900 K": -739}, "undoped_seebeck_coefficient_by_axis_microvolt_per_K": {"best conducting": {"900 K": -428}, "second": {"900 K": -335}, "third": {"900 K": -580}}, "undoped_conductivity_over_relaxation_time_1e18_per_ohm_m_s": {"900 K": 0.0014}, "undoped_conductivity_over_relaxation_time_by_axis_1e18_per_ohm_m_s": {"best conducting": {"900 K": 0.0018}, "second": {"900 K": 0.0014}, "third": {"900 K": 0.001}}, "undoped_carriers_of_each_sign_per_cm3": {"900 K": 1.5e+16}, "fermi_level_above_the_conduction_band_bottom_eV": {"300 K": [-0.05, 0.01, 0.15, 0.42], "600 K": [-0.17, -0.04, 0.12, 0.39], "900 K": [-0.31, -0.13, 0.08, 0.36]}, "conductivity_mass_in_electron_masses": {"300 K": [0.31, 0.31, 0.36, 0.66], "600 K": [0.34, 0.35, 0.38, 0.7], "900 K": [0.4, 0.41, 0.45, 0.75]}, "seebeck_mass_in_electron_masses": {"300 K": [0.48, 0.48, 0.52, 1.4], "600 K": [0.51, 0.52, 0.57, 1.3], "900 K": [0.61, 0.62, 0.69, 1.3]}, "highest_power_factor_over_relaxation_time_1e10_W_per_m_K2_s": {"300 K": 7.0, "600 K": 22, "900 K": 41}, "doping_at_that_power_factor_per_cm3": {"300 K": 1e+21, "600 K": 1e+21, "900 K": 1e+21}, "seebeck_coefficient_at_that_power_factor_microvolt_per_K": {"300 K": -40, "600 K": -74, "900 K": -104}, "with_a_coefficient_of_at_least_100_microvolt_per_K": {"highest_power_factor_over_relaxation_time_1e10_W_per_m_K2_s": {"300 K": 4.5, "600 K": 14}, "doping_at_that_power_factor_per_cm3": {"300 K": 3e+19, "600 K": 2e+20}, "seebeck_coefficient_at_that_power_factor_microvolt_per_K": {"300 K": -132, "600 K": -101}}, "gap_of_these_bands_eV": 1.41}, "structure": {"cell": {"a": 8.32, "b": 9.355, "c": 7.581, "beta": 99.5}, "sites": [["Cd", "8f", 0.2485, 0.1422, 0.221], ["P", "4e", 0, 0.305, 0.25], ["P", "8f", 0.1105, 0.4545, 0.461], ["I", "4e", 0, 0.8788, 0.25]], "relaxed_in": "r²SCAN", "starting_structure": "a measured one from the Crystallography Open Database"}, "ground_state": {"method": "r²SCAN", "program": "dft", "energy_above_hull_meV_per_atom": 4, "magnetic_order": "none"}, "notes_on_the_results": {"notes": ["The bands have a gap of 1.41 eV, against a gap of 1.41 eV without spin–orbit coupling.", "Within 0.3 eV of their bottom, the conduction bands have minima at a point near k = (0, 0.5, 0) (2 valleys). Here k is in the reciprocal axes of the conventional cell. Valleys with a barrier of under 15 meV between them count as one.", "The undoped values hang on the gap, and the coefficient above all on the assumption that electrons and holes have the same relaxation time. At 900 K they hold only for a perfect crystal, since a real one's defects can outnumber so few carriers. At 300 and 600 K the gap is too wide for the sums to give them.", "The highest power factor is sought among the dopings of 10¹⁷ to 10²¹ per cm³ that give the coefficient the carriers' own sign, and leave the Fermi level within 0.5 eV of the gap. At 300, 600 and 900 K it is still rising at one of those limits. At 300 and 600 K its coefficient is under 100 μV/K in size, so the carriers' own conduction of heat would leave a poor thermoelectric.", "The remaining notes are on the crystal's structure and ground state.", "The crystal's relaxation began in space group Cc with 12 atoms in the primitive cell, and ended within 0.03 Å of the higher symmetry of space group C2/c."]}, "run_times": {"this_property": ["r²SCAN+SOC single point with band energies, 4 runs (12 atoms, 32 k-points): from 43 s (bands at 44 k-points) to 2.8 min (bands at 202 k-points) on 16 vCPUs (Intel Xeon), summing to 6.9 min.", "BoltzTraP2, band interpolation and Boltzmann transport (12 atoms, 8 bands, 470 irreducible k-points): 4 s on 4 vCPUs (Intel Xeon).", "BoltzTraP2, band interpolation and search for valleys (12 atoms, 8 bands, 470 irreducible k-points): 3 s on 4 vCPUs (Intel Xeon).", "Together these used 1.8 vCPU-hours."]}}